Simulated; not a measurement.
{"formula": "Mg4In5Al", "space_group": "P4/m", "property": "plasma frequency and Fermi velocity", "method": {"name": "r²SCAN", "program": "The DFT code and BoltzTraP2 26.3.1", "known_error": "In our tests on 28 metals, its plasma frequencies missed the measured ones by 13% in the median and were mostly too high, most of all in the magnets Fe and FeSn, at 1.7 and 2.6 times the measured."}, "notes": ["BoltzTraP2 interpolated the bands from 2460 irreducible k-points. The sums over the Fermi surface are at 300 K, without spin–orbit coupling. The plasma frequency is Drude's, unscreened. All electrons are taken to have one mean free path λ, which isn't calculated. Correlations that make electrons heavier are left out."], "structure": {"cell": {"a": 7.158, "c": 4.396}, "sites": [["Mg", "4j", 0.2071, 0.3974, 0], ["In", "1a", 0, 0, 0], ["In", "4k", 0.1141, 0.6877, 0.5], ["Al", "1d", 0.5, 0.5, 0.5]], "relaxed_in": "r²SCAN", "starting_structure": "a calculated one, made by putting other elements into a structure from the Materials Project or the Crystallography Open Database and relaxing it with the learned potential PET-OMat"}, "values": {"plasma_frequency_eV": 7.8, "rms_fermi_velocity_1e5_m_per_s": 11.8, "resistivity_times_mean_free_path_1e-16_ohm_m2": 10.1}, "ground_state": {"method": "r²SCAN", "program": "dft", "energy_above_hull_meV_per_atom": 47, "magnetic_order": "none"}, "notes_on_the_results": {"notes": ["On their own k-mesh, these sums have 0.37 states per eV and atom at the Fermi level.", "The resistivity times λ is 9.99 × 10⁻¹⁶ Ω m² in the ab plane and 10.3 along c, with a harmonic mean of 10.1."]}, "run_times": {"this_property": ["r²SCAN single point with band energies (10 atoms, 192 k-points, bands at 56 k-points): 17 s on 4 vCPUs (AMD EPYC).", "r²SCAN single point with band energies, 9 runs (10 atoms, 192 k-points): from 9 s (bands at 135 k-points) to 26 s (bands at 1,230 k-points) on 16 vCPUs (AMD EPYC), summing to 2.4 min.", "BoltzTraP2, band interpolation and Boltzmann transport, 5 runs (10 atoms, 8 bands): from 10 s (135 irreducible k-points) to 56 s (2,460 irreducible k-points) on 4 vCPUs (AMD EPYC), summing to 1.8 min.", "Together these used 46 vCPU-minutes."]}}